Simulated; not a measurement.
{"formula": "RbKTl2Te2", "space_group": "P-3m1", "property": "orbital make-up of the electronic states", "method": {"name": "r²SCAN+rVV10, with Löwdin's projections of the states", "program": "our DFT code", "known_error": "In our tests on 61 crystals, our DFT code and VASP agreed within 0.05 eV on a centre and 1 point on a share nine times in ten, but another choice of orbitals often changes a share by 10 to 60% of itself, and typically moves a centre by 0.1 eV, or by 0.3 for an early metal's d and 0.7 for a metal's p."}, "notes": ["Our DFT code projects the states on free atoms' orbitals, made orthogonal by Löwdin's method, and our own script averages over energy, so counts and shares are approximate.", "A shell's centre is the mean energy of the middle 80% of its filled states, over all its element's atoms, and its marks are the means around their 10% and 90% points. Its count includes its share of the bonds, so a formally empty shell has one too.", "Energies are from the valence-band top, and states are counted down to −17 eV. A shell may have gaps between its marks, so its centre is a mean and needn't be a level. Weight in a distant band can pull a mark far out, and the centre too.", "The shares of the highest filled and the lowest empty state are means over any states that are degenerate with them. Those within 0.3 eV can differ, since a flatter band nearby can outweigh that state.", "The rest of the states lies in shells that aren't named, such as most elements' outer s, or in no orbital, as between the atoms. Most metals' empty p shells aren't projected on, so their neighbours' counts and shares take in part of that weight.", "These states are calculated without spin–orbit coupling, which would split Rb 4p, Te 5p and Tl 6p.", "The remaining notes are on the crystal's structure and ground state.", "The gap in r²SCAN+rVV10 is typically 20 to 30% too narrow, by our tests.", "With spin–orbit coupling a gap in r²SCAN+rVV10 is usually too narrow, so it needn't be nearer the real one than the gap without."], "values": {"filled_shells": {"Rb 4p": {"electrons_per_atom": 6.0, "centre_eV": -12.1, "lower_mark_eV": -12.2, "upper_mark_eV": -11.9}, "K 3p": {"electrons_per_atom": 6.0, "centre_eV": -14.97, "lower_mark_eV": -15.1, "upper_mark_eV": -14.9}, "Tl 6s": {"electrons_per_atom": 1.9, "centre_eV": -5.35, "lower_mark_eV": -6.5, "upper_mark_eV": -0.8}, "Tl 6p": {"electrons_per_atom": 1.3, "centre_eV": null, "lower_mark_eV": null, "upper_mark_eV": -1.0}, "Te 5s": {"electrons_per_atom": 1.8, "centre_eV": -10.3, "lower_mark_eV": -11.3, "upper_mark_eV": -8.5}, "Te 5p": {"electrons_per_atom": 4.7, "centre_eV": -1.69, "lower_mark_eV": -3.9, "upper_mark_eV": -0.6}}, "shares_within_0.3_eV_of_the_valence_band_top_percent": {"Te 5p": 72, "Tl 6s": 20, "Tl 6p": 4, "Te 5s": 1, "the rest": 4}, "shares_within_0.3_eV_of_the_conduction_band_bottom_percent": {"Tl 6p": 64, "Te 5s": 8, "Te 5p": 5, "Tl 6s": 3, "the rest": 20}, "shares_of_the_highest_filled_state_percent": {"Te 5p": 74, "Tl 6s": 22, "Tl 6p": 1, "the rest": 3}, "shares_of_the_lowest_empty_state_percent": {"Tl 6p": 61, "Te 5s": 7, "Tl 6s": 4, "Te 5p": 2, "the rest": 26}}, "structure": {"cell": {"a": 5.748, "c": 7.512}, "sites": [["Rb", "1a", 0, 0, 0], ["K", "1b", 0, 0, 0.5], ["Tl", "2d", "1/3", "2/3", 0.277], ["Te", "2d", "1/3", "2/3", 0.7329]], "relaxed_in": "r²SCAN+rVV10", "starting_structure": "a calculated one from the Alexandria database"}, "ground_state": {"method": "r²SCAN+rVV10", "program": "our DFT code", "energy_above_hull_meV_per_atom": 23, "magnetic_order": "none"}, "notes_on_the_results": {"notes": ["Part of Tl 6p lies far down, among the s bands, which pull its lower mark down to −10.6 eV, and can pull its centre too, which comes out at −3.01 eV, so neither is given as a value.", "The highest energy at which Rb 4p holds most of the states is −12.02 eV, and the next band begins 0.25 eV above that. The highest energy at which K 3p holds most of the states is −14.92 eV, and the next band begins 2.65 eV above that."]}, "run_times": {"this_property": ["Our DFT code, r²SCAN+rVV10 single point with density of states (6 atoms, 100 k-points, 968-point k-mesh for the density of states): 12 s on 16 vCPUs (Intel Xeon)."]}}